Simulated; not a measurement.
{"formula": "Cs2CdSn3Se8", "space_group": "P2_12_12_1", "property": "point defect", "of": {"defect": "N on Se's site", "site": ["Se", "4a", 0.0151, 0.107, 0.7376]}, "method": {"name": "r²SCAN+rVV10 supercell at one k-point, searched from several starting structures in PBEsol, corrected for its size, and set against HSE06's band edges", "program": "VASP 6.6.1, with our DFT code for the band edges and the permittivity, and pydefect 0.10.1 for the correction", "known_error": "Twenty-four acceptors' levels were 0.26 eV from measured ones on average, and mostly too deep, and localised holes were up to 0.8 eV too deep; formation energies were 0.5 eV off for Schottky and Frenkel pairs, nearly all in halides, and a like calculation of neutral oxygen vacancies was 0.8 eV off."}, "notes": ["N₂ is taken as no richer than at 1000 K and 1 bar, and all else is at 0 K.", "Only the nearest neighbours are listed, so longer bonds may be left out.", "The remaining notes are on the crystal's structure and ground state.", "The gap in r²SCAN+rVV10 is typically 20 to 30% too narrow, by our tests."], "caution": "Some of these results are doubtful; see the notes after them.", "values": {"host_band_gap_eV": 2.02, "stable_charges": [0, -1], "further_charges_may_be_stable": true, "transition_levels": [{"charges": "0/-1", "above_valence_band_eV": 1.02, "below_conduction_band_eV": 1.0, "kind": "hole localised at the defect"}], "formation_energy_with_fermi_level_at_valence_band_top_eV": {"0": 3.46, "-1": 4.47}, "formation_energy_with_fermi_level_in_mid_gap_eV": 3.46, "growth_for_these_energies": {"favours_the_defect": "most", "chemical_potentials_from_elements_at_0_K_eV": {"N": -1.03, "Se": -0.48}, "in_equilibrium_with": ["N₂ gas at 1000 K and 1 bar", "solid CdSe from the Materials Project", "solid SnSe from the Materials Project", "solid CsSnSe₂ from Alexandria"]}, "unpaired_electrons": {"0": 1, "-1": 0}, "capture_of_a_carrier": {"charge_before": 0, "captures": "electron", "zero_phonon_line_eV": 1.0, "relaxation_energy_eV": 0.5, "mean_phonon_energy_meV": 25, "huang_rhys_factor": 19.8, "classical_barrier_to_nonradiative_capture_eV": 0.12, "emission_peak_if_radiative_eV": 0.5, "emission_width_at_300_K_eV": 0.39}}, "structure": {"cell": {"a": 7.962, "b": 12.67, "c": 18.559}, "sites": [["Cs", "4a", 0.2442, 0.1844, 0.1565], ["Cs", "4a", 0.249, 0.8787, 0.0499], ["Cd", "4a", 0.0169, 0.9978, 0.3461], ["Sn", "4a", 0.0077, 0.479, 0.6535], ["Sn", "4a", 0.2341, 0.4258, 0.9847], ["Sn", "4a", 0.2393, 0.4433, 0.3231], ["Se", "4a", 0.0088, 0.1163, 0.9499], ["Se", "4a", 0.0151, 0.107, 0.7376], ["Se", "4a", 0.0253, 0.8751, 0.2298], ["Se", "4a", 0.0337, 0.8682, 0.4587], ["Se", "4a", 0.2358, 0.6323, 0.1588], ["Se", "4a", 0.2352, 0.6239, 0.9542], ["Se", "4a", 0.2411, 0.8596, 0.8506], ["Se", "4a", 0.2411, 0.6418, 0.3546]], "relaxed_in": "r²SCAN+rVV10", "starting_structure": "a measured one from the Crystallography Open Database"}, "ground_state": {"method": "r²SCAN+rVV10", "program": "our DFT code", "energy_above_hull_meV_per_atom": 0, "magnetic_order": "none"}, "notes_on_the_results": {"notes": ["Charges from +1 to −1 were calculated, in a supercell of 112 atoms whose images lie 15.0 Å apart. There, at one mean-value k-point, away from Γ, VASP relaxed 13 defect structures with PBEsol, and then, with r²SCAN+rVV10, the best at each charge that the defect held. A relaxation stops, often at its first step in the second functional, once it is predicted to gain under 4 meV more in the first or 8 meV in the second, and that gain is counted. One that runs out of steps may have up to 50 meV left. The size correction (after Kumagai and Oba) uses a static permittivity taken as 7.8 to 11.7 by axis. In our DFT code's perturbation theory with r²SCAN a polar vibration is too near zero in frequency to fix the permittivity, and that vibration is taken as real and very soft. Of three sites it is on the one that is lowest at a charge of −1, by 0.76 and 0.89 eV in PBEsol. Its other charges were started only there, and on another site its levels may differ. Of the eight sites that Se has, only three were calculated.", "Aligned by the mean electrostatic potential, HSE06's valence-band top lies 0.27 eV below r²SCAN+rVV10's, and its conduction-band bottom 0.23 eV above r²SCAN+rVV10's, whose gap is 1.52 eV with the supercell's settings. These values leave out spin–orbit coupling, which narrows the ground state's gap by 0.08 eV. Unless it is said below, a deep level stays put while those edges move, so its depth changes by that edge's shift.", "At the level (0/−1) the hole is localised on a single N (one with 1 Cs and 2 Sn neighbours). Its energy is taken from the orbital that it empties, in the distorted cell with that orbital filled, since r²SCAN would spread it out, and moves with the valence-band top from r²SCAN to HSE06. It isn't known whether the defect can turn positive, since no starting structure put a second hole into the first one's distortion.", "At a charge of −1, it has 2 Sn at 2.00 Å, where Se had 2 Sn at 2.55 to 2.60 Å, and lies 0.7 Å off the site. At a charge of 0 the defect has the localised hole. 71% of its orbital is on one N, with 8% on one Se nearby. The N's 2 bonds to Sn, of 2.00 Å, lengthen by 0.06 Å, and its bond to Cs, of 3.29 Å, lengthens by 0.19 Å.", "At a charge of 0 the defect can capture an electron from the conduction-band bottom, which frees 1.00 eV. The atoms then move, by 6.1 amu^½ Å in mass-weighted distance, and give 0.50 eV to phonons, so the emission peaks at 0.50 eV. Of that relaxation, 0.09 eV is the correction for the cell's size, mostly for the ions' polarisation beyond it. The motion and its forces are only those within the cell. By the forces that set off that motion, the phonons' mean energy is 25 meV, and so the Huang–Rhys factor is 20. That makes the band 0.26 eV wide at half its height in the cold, and 0.39 eV at 300 K. The two states' parabolas cross 0.12 eV up, which is the classical barrier to capture without light. Any error in HSE06's gap passes into these energies. Stiff modes rule the phonons' mean energy, so the Huang–Rhys factor is a lower bound. In our tests in GaN, this method's emission peaks were 0.15 to 0.9 eV too low.", "These further numbers aren't settled. A state at a charge of +1 isn't counted, since this method can't put a further, loosely held hole on the same footing as the trapped first one. If it is counted, then by r²SCAN+rVV10's own states, at +1, 0 and −1, without the trapped one, (+1/0) lies 0.24 eV above the valence-band top."]}, "run_times": {"this_property": ["Our DFT code, r²SCAN single point, 2 runs (56 atoms): 22 s (6 k-points) and 2.6 min (24 k-points) on 16 vCPUs.", "Our DFT code, r²SCAN single point with band energies, 3 runs (56 atoms, 6 k-points): from 2.4 min (bands at 27 k-points) to 6.4 min (bands at 14 k-points) on 16 vCPUs (Intel Xeon), summing to 13 min.", "Our DFT code, HSE06 single point with band energies (56 atoms, 4 k-points, bands at 1 k-point): 24 min on 32 vCPUs (Intel Xeon).", "Our DFT code, r²SCAN single point with band energies (56 atoms, 18 k-points, bands at 4 k-points): 55 s on 16 vCPUs (AMD EPYC).", "Our DFT code, r²SCAN DFPT Γ-point phonons, permittivity and Born charges with their ground state (56 atoms, 12 k-points, 24-point k-mesh for the density and further k-points of its own for the field's response): 31 min on 16 vCPUs (AMD EPYC).", "pydefect, finite-size charge corrections, 19 runs: 2 to 4 s each on 4 vCPUs, summing to 50 s.", "Its runs, timed or not, include those on the perfect crystal, and any on an element, but not those behind its hull of competing phases."]}}